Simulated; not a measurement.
{"material": "HfGe₂ on 4H-SiC(0001)", "family": "contacts to silicon carbide", "design": {"semiconductor": "4H-SiC", "face": "(0001)", "contact": "HfGe2"}, "name": "HfGe₂ on 4H-SiC(0001)", "semiconductor": "4H-SiC", "semiconductor_face": "(0001)", "contact": "HfGe2", "contact_structure": "C49", "contact_space_group": "Cmcm", "spin": "none, so any magnetic order is left out", "terminating_element": null, "segregated_element": null, "method": "Periodic cells of alternating semiconductor and contact, each with two interfaces and its own orientation of the contact, which takes the strain. The learned potential PET-MAD chose each cell's endings and arrangement. Our DFT code then relaxed all but the semiconductor's middle in r²SCAN (PAW, 480 eV). A barrier joins r²SCAN's Fermi level to the bulk's HSE06 band edges through the electrostatic potential in that middle, with spin–orbit coupling in the valence edge. It is the named face's, and the interface energy is the mean of that face's and the opposite one's. The interface energy is against the bulk semiconductor and the strained contact, whose strain energy is the learned potential's, at the chemical potentials given, which are in the middle of any range that is left free, and against the pure element for any added atoms. That with no reservoir has each cell at the potentials that favour it least, of those that the two crystals allow. A relaxation has settled once its forces are under 0.12 eV/Å and the next step promises under 0.03 eV, or once they are under 0.35 eV/Å and two steps have gained under 0.03 eV.", "check_against_measurements": {"summary": "This method failed its comparison with measurements on such contacts. Against 8 published barriers of cleanly laid or reacted contacts on bare 6H-SiC, it was 0.39 eV off (root mean square), and 0.18 eV too high on average. Seven more, on oxygen-covered 3C-SiC, were 0.71 eV too low. Over all 15, the difference between two contacts was 0.51 eV off, which is worse than the 0.41 eV of predicting none, and had the right sign in only 12 of 23 pairs that differ by 0.2 eV or more. Most compounds, and interface energies, are unchecked. The calculated gaps are 0.11 to 0.14 eV under the measured ones in Hara's thesis (Kyoto University). So these values are this method's, and aren't known to be a real contact's.", "properties": {}}, "notes": ["with one cell, the barrier is that of the arrangement found, and another search could give a different one", "on this polar face the barrier is rough, as the potential's slope in the semiconductor's middle is followed in a straight line to the face", "every interface is clean and at 0 K; the search lets the outer 3 to 4 Å of each crystal mix, which for a reactive metal can take up most or all of the contact, as that may be only 11 Å thick", "the search is short and can miss the lowest arrangement, and the barriers have no image lowering or band bending", "the k-mesh is shifted to leave out the zone's centre, so states at a band's very edge aren't sampled; a negative barrier means that the Fermi level lies in the band, and its size is rough", "VASP supplied the band edges' small steps from the k-mesh to the true extrema, and the spin–orbit shift", "the search could add or remove outer atoms, so the element that meets the contact needn't be the one that usually ends this face"], "electron_barrier_eV": 1.05, "hole_barrier_eV": 2.09, "hse06_band_gap_eV": 3.14, "interface_energy_J_per_m2": 1.56, "interface_energy_with_no_reservoir_J_per_m2": 1.98, "values_are": "means over the cells", "cells_without_a_result": 0, "barrier_standard_error_eV": 0.27, "barrier_standard_error_is": "from the 0.27 eV by which such a contact's cells usually scatter", "chemical_potentials_against_the_elements_eV": {"Si": -0.36, "C": -0.36, "Hf": -0.72, "Ge": -0.36}, "cells": [{"contact_face": "(010)", "contact_strains_percent": [0.0, -3.9], "area_angstrom2": 41.0, "formula": "C45Ge30Hf18Si45", "electron_barrier_eV": 1.05, "hole_barrier_eV": 2.09, "interface_energy_J_per_m2": 1.56, "rough_electron_barrier_at_the_opposite_face_eV": 1.55, "k_mesh": [6, 4, 1], "largest_force_eV_per_angstrom": 0.098, "relaxation_settled": true, "thickest_mixed_layer_angstrom": 0.0, "contact_atoms": 48, "contact_atoms_over_3.6_angstrom_from_the_semiconductors": 36, "structure_from_the_learned_potential": {"lattice_angstrom": [[0.0, 5.327, 0.0], [-7.689, -2.664, 0.0], [1.024, -2.091, 43.515]], "species": ["Ge", "Ge", "Ge", "Ge", "Ge", "Ge", "Hf", "Hf", "Hf", "C", "C", "C", "C", "C", "Si", "Si", "Si", "Si", "Si", "C", "C", "C", "C", "C", "Si", "Si", "Si", "Si", "Si", "C", "C", "C", "C", "C", "Si", "Si", "Si", "Si", "Si", "C", "C", "C", "C", "C", "Si", "Si", "Si", "Si", "Si", "C", "C", "C", "C", "C", "Si", "Si", "Si", "Si", "Si", "C", "C", "C", "C", "C", "Si", "Si", "Si", "Si", "Si", "C", "C", "C", "C", "C", "Si", "Si", "Si", "Si", "Si", "C", "C", "C", "C", "C", "Si", "Si", "Si", "Si", "Si", "C", "C", "C", "C", "C", "Si", "Si", "Si", "Si", "Si", "Hf", "Ge", "Hf", "Hf", "Ge", "Ge", "Ge", "Ge", "Ge", "Hf", "Hf", "Hf", "Ge", "Ge", "Ge", "Ge", "Ge", "Ge", "Hf", "Hf", "Hf", "Ge", "Ge", "Ge", "Ge", "Ge", "Ge", "Hf", "Hf", "Hf", "Ge", "Ge", "Ge", "Ge", "Ge", "Ge", "Hf", "Hf", "Hf"], "cartesian_positions_angstrom": [[-3.27, 2.516, -14.919], [-0.702, -0.097, -14.878], [-5.818, -0.122, -14.802], [-1.949, 3.753, -13.179], [-7.034, -1.574, -13.092], [-4.496, 1.262, -13.071], [-4.48, -1.4, -12.328], [-7.141, 1.083, -12.272], [-1.87, 1.066, -12.217], [-0.042, 5.261, -10.46], [-3.087, 0.007, -10.443], [-6.136, 0.032, -10.429], [-1.513, 2.577, -10.425], [-4.616, 2.774, -10.339], [-1.564, 4.372, -9.816], [-7.662, -0.937, -9.807], [-3.118, 1.81, -9.774], [-6.12, 1.831, -9.768], [-4.618, -0.81, -9.691], [-1.547, 4.418, -7.904], [-7.679, -0.908, -7.898], [-3.078, 1.774, -7.875], [-6.157, 1.781, -7.872], [-4.615, -0.862, -7.827], [-1.535, 0.873, -7.269], [-7.696, 0.875, -7.265], [-3.073, 3.55, -7.239], [-6.155, -1.775, -7.233], [-4.616, 0.907, -7.222], [-1.537, 0.884, -5.364], [-6.152, -1.776, -5.344], [-7.69, 0.884, -5.362], [-3.074, 3.551, -5.347], [-4.614, 0.895, -5.337], [-7.692, -0.889, -4.728], [-4.613, -0.887, -4.723], [-6.156, 1.776, -4.723], [-1.536, 4.439, -4.729], [-3.071, 1.775, -4.724], [-7.69, -0.888, -2.836], [-4.614, -0.888, -2.836], [-6.152, 1.776, -2.836], [-1.538, 4.44, -2.836], [-3.076, 1.776, -2.836], [-6.152, 0.0, -2.205], [-3.076, 0.0, -2.205], [-4.614, 2.664, -2.205], [0.0, 0.0, -2.205], [-1.538, 2.664, -2.205], [-6.152, 0.0, -0.312], [-3.076, 0.0, -0.312], [-4.614, 2.664, -0.312], [0.0, 0.0, -0.312], [-1.538, 2.664, -0.312], [-7.69, -0.888, 0.312], [-4.614, -0.888, 0.312], [-6.152, 1.776, 0.312], [-1.538, 4.44, 0.312], [-3.076, 1.776, 0.312], [-7.69, -0.888, 2.199], [-4.614, -0.888, 2.199], [-6.152, 1.776, 2.199], [-1.538, 4.44, 2.199], [-3.076, 1.776, 2.199], [-1.538, 0.888, 2.83], [-6.152, -1.776, 2.83], [-7.69, 0.888, 2.83], [-3.076, 3.552, 2.83], [-4.614, 0.888, 2.83], [-1.536, 0.882, 4.732], [-6.154, -1.772, 4.73], [-7.692, 0.883, 4.735], [-3.069, 3.555, 4.73], [-4.614, 0.897, 4.726], [-7.696, -0.895, 5.358], [-4.61, -0.88, 5.334], [-6.159, 1.78, 5.342], [-1.532, 4.436, 5.363], [-3.07, 1.778, 5.343], [-4.608, -0.872, 7.216], [-3.068, 1.78, 7.233], [-6.16, 1.783, 7.235], [-0.014, 1.761, 7.269], [-1.524, 4.432, 7.278], [-4.611, 2.677, 7.82], [-6.157, 0.001, 7.832], [-3.068, 0.009, 7.859], [-1.55, 2.657, 7.906], [-7.679, 2.654, 7.917], [-4.612, 2.686, 9.681], [-6.162, -0.005, 9.711], [-3.058, 0.014, 9.758], [-1.558, 2.649, 9.861], [-7.665, 2.641, 9.9], [-4.612, -0.86, 10.306], [-6.048, 1.73, 10.394], [-7.668, -0.872, 10.408], [-3.169, 1.768, 10.433], [-1.562, 4.439, 10.463], [-7.432, 2.638, 12.597], [-4.814, 3.689, 12.628], [-2.092, 2.963, 12.764], [-4.663, 1.036, 12.877], [-7.131, -0.024, 12.9], [-2.174, 0.352, 13.474], [-3.603, -1.004, 14.947], [-6.103, 1.81, 14.996], [-0.868, 1.84, 15.041], [-3.504, 1.743, 15.896], [-0.948, 4.472, 15.891], [-6.074, -0.866, 15.902], [-4.79, 3.108, 18.055], [-2.226, 0.435, 18.043], [-7.352, 0.449, 18.061], [-2.228, 3.099, 18.031], [-7.352, -2.214, 18.059], [-4.789, 0.44, 18.048], [-3.51, -0.89, 20.23], [-0.949, 1.775, 20.229], [-6.073, 1.776, 20.232], [-3.51, 1.773, 20.993], [-0.948, 4.437, 20.994], [-6.074, -0.889, 20.995], [-2.235, 3.112, 22.745], [-7.363, -2.215, 22.743], [-4.798, 0.449, 22.743], [-2.236, 0.449, 23.521], [-7.361, 0.449, 23.52], [-4.799, 3.112, 23.516], [-3.513, 1.78, 25.687], [-0.948, 4.444, 25.686], [-6.074, -0.883, 25.686], [-0.948, 1.779, 25.689], [-6.073, 1.781, 25.687], [-3.514, -0.887, 25.687], [-2.242, 3.104, 27.854], [-7.345, -2.198, 27.852], [-4.805, 0.442, 27.854]]}, "structure_relaxed_in_r2scan": {"lattice_angstrom": [[0.0, 5.327, 0.0], [-7.689, -2.664, 0.0], [1.068, -2.1, 43.661]], "species": ["Ge", "Ge", "Ge", "Ge", "Ge", "Ge", "Hf", "Hf", "Hf", "C", "C", "C", "C", "C", "Si", "Si", "Si", "Si", "Si", "C", "C", "C", "C", "C", "Si", "Si", "Si", "Si", "Si", "C", "C", "C", "C", "C", "Si", "Si", "Si", "Si", "Si", "C", "C", "C", "C", "C", "Si", "Si", "Si", "Si", "Si", "C", "C", "C", "C", "C", "Si", "Si", "Si", "Si", "Si", "C", "C", "C", "C", "C", "Si", "Si", "Si", "Si", "Si", "C", "C", "C", "C", "C", "Si", "Si", "Si", "Si", "Si", "C", "C", "C", "C", "C", "Si", "Si", "Si", "Si", "Si", "C", "C", "C", "C", "C", "Si", "Si", "Si", "Si", "Si", "Hf", "Ge", "Hf", "Hf", "Ge", "Ge", "Ge", "Ge", "Ge", "Hf", "Hf", "Hf", "Ge", "Ge", "Ge", "Ge", "Ge", "Ge", "Hf", "Hf", "Hf", "Ge", "Ge", "Ge", "Ge", "Ge", "Ge", "Hf", "Hf", "Hf", "Ge", "Ge", "Ge", "Ge", "Ge", "Ge", "Hf", "Hf", "Hf"], "cartesian_positions_angstrom": [[-3.338, 2.556, -14.927], [-0.763, -0.069, -14.857], [-5.89, -0.087, -14.811], [-2.027, 3.798, -13.171], [-7.113, -1.54, -13.1], [-4.586, 1.297, -13.087], [-4.557, -1.362, -12.311], [-7.217, 1.11, -12.251], [-1.972, 1.123, -12.252], [-0.022, 5.261, -10.442], [-3.085, 0.014, -10.444], [-6.129, 0.017, -10.442], [-1.507, 2.592, -10.43], [-4.603, 2.764, -10.329], [-1.556, 4.387, -9.818], [-7.662, -0.937, -9.813], [-3.106, 1.811, -9.761], [-6.105, 1.817, -9.764], [-4.608, -0.818, -9.688], [-1.542, 4.42, -7.9], [-7.674, -0.908, -7.898], [-3.071, 1.776, -7.866], [-6.148, 1.777, -7.87], [-4.61, -0.861, -7.826], [-1.529, 0.874, -7.265], [-7.69, 0.875, -7.266], [-3.067, 3.553, -7.237], [-6.151, -1.774, -7.236], [-4.609, 0.904, -7.219], [-1.534, 0.884, -5.359], [-6.15, -1.776, -5.344], [-7.688, 0.883, -5.359], [-3.073, 3.552, -5.344], [-4.612, 0.895, -5.334], [-7.689, -0.89, -4.729], [-4.612, -0.887, -4.723], [-6.154, 1.776, -4.724], [-1.534, 4.438, -4.729], [-3.07, 1.776, -4.724], [-7.69, -0.888, -2.836], [-4.614, -0.888, -2.836], [-6.152, 1.776, -2.836], [-1.538, 4.44, -2.836], [-3.076, 1.776, -2.836], [-6.152, 0.0, -2.205], [-3.076, 0.0, -2.205], [-4.614, 2.664, -2.205], [0.0, 0.0, -2.205], [-1.538, 2.664, -2.205], [-6.152, 0.0, -0.312], [-3.076, 0.0, -0.312], [-4.614, 2.664, -0.312], [0.0, 0.0, -0.312], [-1.538, 2.664, -0.312], [-7.69, -0.888, 0.312], [-4.614, -0.888, 0.312], [-6.152, 1.776, 0.312], [-1.538, 4.44, 0.312], [-3.076, 1.776, 0.312], [-7.69, -0.888, 2.199], [-4.614, -0.888, 2.199], [-6.152, 1.776, 2.199], [-1.538, 4.44, 2.199], [-3.076, 1.776, 2.199], [-1.538, 0.888, 2.83], [-6.152, -1.776, 2.83], [-7.69, 0.888, 2.83], [-3.076, 3.552, 2.83], [-4.614, 0.888, 2.83], [-1.534, 0.879, 4.726], [-6.147, -1.779, 4.725], [-7.687, 0.88, 4.73], [-3.067, 3.549, 4.727], [-4.611, 0.89, 4.722], [-7.688, -0.901, 5.348], [-4.605, -0.886, 5.336], [-6.152, 1.774, 5.344], [-1.529, 4.434, 5.357], [-3.069, 1.771, 5.342], [-4.599, -0.882, 7.216], [-3.066, 1.769, 7.226], [-6.148, 1.772, 7.236], [0.003, 1.753, 7.244], [-1.524, 4.428, 7.261], [-4.601, 2.67, 7.833], [-6.146, -0.011, 7.836], [-3.062, 0.002, 7.874], [-1.536, 2.645, 7.875], [-7.677, 2.644, 7.898], [-4.594, 2.693, 9.692], [-6.15, -0.015, 9.712], [-3.056, 0.006, 9.778], [-1.533, 2.627, 9.776], [-7.664, 2.629, 9.874], [-4.609, -0.87, 10.335], [-6.04, 1.736, 10.414], [-7.671, -0.881, 10.375], [-3.122, 1.791, 10.461], [-1.562, 4.387, 10.481], [-7.504, 2.547, 12.711], [-4.976, 3.734, 12.773], [-2.256, 3.144, 12.969], [-4.731, 1.07, 12.881], [-7.241, -0.107, 12.85], [-2.252, 0.484, 13.585], [-3.641, -0.913, 15.123], [-6.14, 1.838, 15.09], [-0.892, 1.902, 15.141], [-3.559, 1.775, 15.974], [-0.987, 4.541, 15.984], [-6.106, -0.836, 16.06], [-4.833, 3.146, 18.173], [-2.267, 0.487, 18.152], [-7.393, 0.494, 18.173], [-2.269, 3.15, 18.126], [-7.399, -2.188, 18.166], [-4.825, 0.5, 18.163], [-3.541, -0.842, 20.337], [-0.989, 1.808, 20.335], [-6.109, 1.816, 20.357], [-3.542, 1.818, 21.103], [-0.988, 4.474, 21.101], [-6.11, -0.848, 21.085], [-2.26, 3.142, 22.872], [-7.391, -2.183, 22.852], [-4.821, 0.474, 22.859], [-2.26, 0.477, 23.659], [-7.388, 0.48, 23.646], [-4.824, 3.138, 23.642], [-3.544, 1.803, 25.827], [-0.978, 4.469, 25.83], [-6.104, -0.856, 25.822], [-0.977, 1.809, 25.818], [-6.104, 1.812, 25.817], [-3.542, -0.866, 25.818], [-2.261, 3.129, 28.012], [-7.377, -2.176, 27.987], [-4.825, 0.472, 27.975]]}}], "notes_on_the_results": {"notes": ["the search could add or remove atoms at the chemical potentials given, as if from a reservoir, and the interface energy includes what that gained; had the two crystals been their only source, with pure elements left over, the same cells would give 1.98 J/m², or less if those elements reacted in turn"]}, "run_times": ["structure search with the learned potential PET-MAD (138 atoms): 869 s on 16 vCPUs (AMD EPYC).", "r²SCAN relaxation in our DFT code (138 atoms): 659 s on 16 vCPUs (Intel Xeon).", "r²SCAN single point in our DFT code (138 atoms): 765 s on 16 vCPUs (Intel Xeon)."]}